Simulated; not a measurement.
{"formula": "RuSi", "space_group": "P2_13", "property": "a calculation that gave no result", "of": {"calculation": "a search for hops corrected in HSE06", "settings": {"ion": "Ru", "by": "interstitial", "charge": 0, "directions": 1}}, "method": {"name": "a search for hops corrected in HSE06, for the crystal as relaxed in r²SCAN", "program": "dft"}, "notes": ["The remaining notes are on the crystal's structure and ground state.", "In an intermetallic compound, boride, carbide or silicide of a transition metal, the gap in r²SCAN can be too wide as well as too narrow."], "structure": {"cell": {"a": 4.705}, "sites": [["Ru", "4a", 0.1205, 0.1205, 0.1205], ["Si", "4a", 0.4123, 0.4123, 0.4123]], "relaxed_in": "r²SCAN", "starting_structure": "a calculated one from the Materials Project"}, "ground_state": {"method": "r²SCAN", "program": "dft", "energy_above_hull_meV_per_atom": 0, "magnetic_order": "none"}, "notes_on_the_results": {"notes": ["No barrier is given for interstitial Ru in a neutral cell, since HSE06's saddle wasn't reached in 10 steps. The search ran in the learned potential PET-OMat, in a supercell of 64 atoms that repeats every 9.4 Å, with the crystal's lattice held. The supercell is neutral, but its interstitial may pass charge to the crystal's bands, and a real one may be charged. The lattice is r²SCAN's, and HSE06's own could give another barrier. r²SCAN by the DFT code ran first, and put the saddle that seems to limit the path at 1.01 eV, with no correction for the cell's size. That isn't HSE06's value. As the potential relaxes it, without DFT, the interstitial is at (0.13, 0.37, 0.63), with 3 Si at 2.18 Å and 4 Ru at 2.32 to 2.63 Å. Energies are counted from the interstitial's lowest form, and the potential's values, with the same correction for the cell's size, are in brackets. Those, and the lengths of the hops, come from structures that the potential relaxed and DFT didn't. The hop calculated in HSE06 is one of 2.87 Å along ⟨211⟩, with its saddle at 1.48 eV (1.13). DFT's steps broke off before they had settled the saddle at 1.48 eV, so that energy is only the last step's, and is no result. The potential's own energies, on structures that it relaxed and DFT didn't, give 1.13 eV. Taken as they stand, DFT's give a path in all three directions at 1.48 eV, which includes 0.00 eV for the cell's size, from structures that the potential relaxed and DFT didn't. That figure comes from a run that broke down, so it is no result. Within one search, any second potential only recalculates the energies, with no atom moved, and its figures aren't given here."]}, "run_times": {"this_calculation": ["HSE06 single point, 15 runs: from 8 s (8 atoms, 5×5×5 k-mesh) to 2.2 h (65 atoms, 4 k-points, spin-polarised) on 16 vCPUs, summing to 14 h.", "r²SCAN single point, 4 runs: from 4 s (8 atoms, 5×5×5 k-mesh) to 2.9 min (65 atoms, 4 k-points, spin-polarised) on 4 vCPUs (AMD EPYC), summing to 7.4 min.", "r²SCAN single point, 6 runs (65 atoms, 4 k-points, spin-polarised): 29 s to 2.6 min each on 16 vCPUs, summing to 6.9 min.", "The learned potential PET-MAD, relaxations and nudged elastic bands for an interstitial's hops (65 atoms, minima and saddles relaxed again with 257 atoms): 8.4 min on 16 vCPUs (AMD EPYC).", "The learned potential PET-OMat, relaxations and nudged elastic bands for an interstitial's hops (65 atoms, at least 2 paths, minima and saddles relaxed again with 257 atoms): 8.2 min on 16 vCPUs (Intel Xeon).", "The learned potential PET-OMat, finite-difference Hessian to precondition DFT's steps, 2 runs (65 atoms): 58 to 77 s each on 4 vCPUs (AMD EPYC).", "Together these used 223 vCPU-hours."]}}